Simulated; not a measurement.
{"formula": "ZnMnSiO5", "space_group": "P-1", "property": "orbital make-up of the electronic states", "method": {"name": "r²SCAN+U (U = 1.7 eV on Mn), with Löwdin's projections of the states", "program": "our DFT code", "known_error": "In our tests on eleven compounds of Cr to Ni, VASP's U, which acts on other orbitals than our DFT code's, gave the d states 1 to 9 points more of the valence edge, in one made the lowest empty state another band's, and moved the d states' centre up by up to 0.4 eV and the anion's p down by up to 0.6 in the five where those were compared, while another choice of orbitals often changes a share by 10 to 60% of itself."}, "notes": ["Our DFT code projects the states on free atoms' orbitals, made orthogonal by Löwdin's method, and our own script averages over energy, so counts and shares are approximate.", "A shell's centre is the mean energy of the middle 80% of its filled states, over all its element's atoms, and its marks are the means around their 10% and 90% points. Its count includes its share of the bonds, so a formally empty shell has one too.", "What a shell has below the lowest energy that is counted, as in the 2s bands of N, O and F, is left out, so its count can be short.", "In our tests against measurement (in arXiv:1505.05245 and arXiv:2007.11150), r²SCAN put the d states of Zn and Cd 1.6 to 3.2 eV too high.", "Energies are from the valence-band top, and states are counted down to −12 eV, or −17 for Zn 3d. A shell may have gaps between its marks, so its centre is a mean and needn't be a level. Weight in a distant band can pull a mark far out, and the centre too.", "The U lowers the filled states of the shell that it acts on and raises the empty ones, so these figures depend on its size.", "The shares of the highest filled and the lowest empty state are means over any states that are degenerate with them. Those within 0.3 eV can differ, since a flatter band nearby can outweigh that state.", "The rest of the states lies in shells that aren't named, such as most elements' outer s, or in no orbital, as between the atoms. Most metals' empty p shells aren't projected on, so their neighbours' counts and shares take in part of that weight.", "The remaining notes are on the crystal's structure and ground state.", "In our tests on oxides, the gap in r²SCAN with a U missed measured ones by 0.5 eV on average, and was about as often too wide as too narrow.", "r²SCAN+U can choose the wrong magnetic order, or give one to a crystal that really has none."], "caution": "The crystal's structure or ground state is in some doubt; see the notes after the results.", "values": {"filled_shells": {"Zn 3d": {"electrons_per_atom": 9.9, "centre_eV": -4.57, "lower_mark_eV": -5.7, "upper_mark_eV": -2.5}, "Mn 3d": {"electrons_per_atom": 4.7, "centre_eV": -4.07, "lower_mark_eV": -6.2, "upper_mark_eV": -1.3}, "Si 3p": {"electrons_per_atom": 0.9, "centre_eV": -4.72, "lower_mark_eV": -6.4, "upper_mark_eV": -2.0}, "O 2p": {"electrons_per_atom": 5.1, "centre_eV": -3.14, "lower_mark_eV": -6.3, "upper_mark_eV": -0.7}}, "shares_within_0.3_eV_of_the_valence_band_top_percent": {"O 2p": 85, "Mn 3d": 10, "Zn 3d": 3, "the rest": 2}, "shares_within_0.3_eV_of_the_conduction_band_bottom_percent": {"Mn 3d": 60, "O 2p": 31, "Si 3p": 1, "the rest": 8}, "shares_of_the_highest_filled_state_percent": {"O 2p": 88, "Mn 3d": 6, "Zn 3d": 4, "the rest": 1}, "shares_of_the_lowest_empty_state_percent": {"Mn 3d": 58, "O 2p": 31, "Si 3p": 1, "the rest": 9}}, "structure": {"cell": {"a": 5.119, "b": 5.305, "c": 6.939, "alpha": 106.25, "beta": 106.08, "gamma": 102.44}, "sites": [["Zn", "2i", 0.2966, 0.6704, 0.2685], ["Mn", "1a", 0, 0, 0], ["Mn", "1b", 0, 0, 0.5], ["Si", "2i", 0.3161, 0.6623, 0.7622], ["O", "2i", 0.1167, 0.9537, 0.2636], ["O", "2i", 0.0669, 0.6583, 0.8691], ["O", "2i", 0.2504, 0.7984, 0.5773], ["O", "2i", 0.3153, 0.3434, 0.6496], ["O", "2i", 0.3719, 0.2036, 0.0523]], "relaxed_in": "r²SCAN+U (U = 1.7 eV on Mn)", "starting_structure": "a calculated one from the Alexandria database"}, "ground_state": {"method": "r²SCAN+U", "program": "our DFT code", "energy_above_hull_meV_per_atom": 76, "magnetic_order": "antiferromagnetic"}, "notes_on_the_results": {"notes": ["The remaining notes are on the crystal's structure and ground state.", "The crystal's relaxation moved far from the starting structure."]}, "run_times": {"this_property": ["Our DFT code, r²SCAN+U single point with density of states (32 atoms, 60 k-points, 648-point k-mesh for the density of states, spin-polarised): 4.1 min on 16 vCPUs (AMD EPYC)."]}}